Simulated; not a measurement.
{"formula": "AlP", "space_group": "F-43m", "property": "sound speeds, the Debye temperature, and rough estimates of the thermal conductivity", "method": {"name": "Christoffel's equation for sound, starting from the crystal as relaxed in optB86b-vdW", "program": "VASP 6.6.1", "run_in": "optB86b-vdW", "by_quantity": ["Debye temperature, longitudinal speed of sound, transverse speed of sound: optB86b-vdW, from the elastic constants"], "in_general": "The elastic constants, from strained cells in the ground state's own method, give the speeds and the Debye temperature. Cahill's model gives the conductivity of a glass, and Slack's formula a rough one for the crystal, with no scattering calculated and the anharmonicity guessed from Poisson's ratio. In our test on 51 measured crystals, with r²SCAN's elastic constants, Slack's was typically off by a factor of 2.6, either way. The ground state's own program gives the stresses. Our own scripts fit the elastic constants to them, and apply the published formulas."}, "values": {"longitudinal_sound_speed_of_a_polycrystal_in_km/s": 7.97, "shear_sound_speed_of_a_polycrystal_in_km/s": 4.5, "Debye_mean_of_the_sound_speeds_in_km/s": 4.96, "highest_sound_speed_in_any_direction_in_km/s": 8.47, "lowest_sound_speed_in_any_direction_in_km/s": 3.69, "acoustic_impedance_of_a_polycrystal_in_MRayl": 18.5, "Debye_temperature_from_the_elastic_constants_in_K": 538, "least_lattice_thermal_conductivity_at_300_K_by_Cahill's_model_in_W/(m_K)": 1.03, "lattice_thermal_conductivity_at_300_K_by_Slack's_formula_in_W/(m_K)": 33.0}, "structure": {"cell": {"a": 5.49}, "sites": [["Al", "4a", 0, 0, 0], ["P", "4c", 0.25, 0.25, 0.25]], "relaxed_in": "optB86b-vdW", "starting_structure": "a measured one from the Crystallography Open Database"}, "notes_on_the_results": {"notes": ["Sound, from the elastic constants by VASP's optB86b-vdW: in a polycrystal 7.97 km/s lengthwise and 4.50 in shear, from a bulk modulus of 84.9 GPa, a shear modulus of 47.0 GPa and a density of 2.33 g/cm³. Its acoustic impedance is 18.5 MRayl.", "The three waves' speeds in km/s are 7.39, 5.13 and 5.13 along a. Over all directions they range from 3.69 to 8.47.", "Debye temperature: 538 K, from a mean speed of 4.96 km/s, which is over the single crystal's directions and weights the slowest waves most.", "Cahill's model gives 1.03 W/(m K) at 300 K for the conductivity that its lattice would have as a glass, which is roughly the least that it could have.", "Slack's formula gives 33 W/(m K) at 300 K, for 2 atoms in the primitive cell and a Grüneisen parameter of 1.58, which is only guessed from Poisson's ratio, 0.27. No scattering of phonons was calculated."]}, "run_times": {"this_calculation": ["The learned potential PET-OMat, finite-difference Hessian to precondition DFT's relaxation, 2 runs (2 atoms): 6 to 7 s each on 4 vCPUs (AMD EPYC).", "VASP, optB86b-vdW relaxation in a fixed cell for the elastic constants, 2 runs (2 atoms, 432 k-points, 2 steps): 28 to 49 s each on 16 vCPUs (AMD EPYC).", "Together these used 21 vCPU-minutes."]}}